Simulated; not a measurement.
{"step": "N• + H₂ → N–H + H", "site": "a dangling bond on N, backed by two Si", "place": "3.3 Å into the amorphous Si₃N₄ from interface 2, the N face, (000-1), of GaN under Si₃N₄", "stack": "Si₃N₄ on the polar faces of GaN", "series": ["the step X• + H₂ → X–H + H (X is the site's own atom), at the dangling bonds in a stack of Si₃N₄ on the polar faces of GaN", "X• + H₂ → X–H + H (X is the site's own atom), at the dangling bond that H172 leaves in a stack of Si₃N₄ on the polar faces of Al₀.₂₅Ga₀.₇₅N, and in stacks of the same bonding, by the channel's share of Al"], "model": "The clean cell has 292 atoms and is 11.5 × 11.5 Å in the plane. It repeats 12 Å of GaN and 11 Å of amorphous Si₃N₄, with no vacuum. In the plane the GaN has r²SCAN's lattice constant (a = 3.184 Å). The film is one small network of about 3.0 g/cm³, which stands in for the glass. 10% of its atoms are H, which its band edges and permittivity leave out. Interface 1 has 13 Ga–N bonds to the film. Interface 2 has seven N–Si bonds to the film, with three threefold N atoms left unbonded to it. Both faces' bonding was chosen by counting electrons, to fill every bond and to offset the crystal's polarisation. In r²SCAN the highest filled level, which lies mostly on N in the film, is 0.4 eV over the channel's valence edge. The cell has one twofold N atom, five fourfold N atoms and one fivefold Si atom. The cell is one of 48 networks that were annealed by switching bonds under a model of springs, with 21 H atoms on chosen sorts of site. The learned potential PET-MAD relaxed the lowest, and r²SCAN chose among eight for a low energy, a clean gap, a small field in the channel and a usual density. The cell was aged until 47 anneals and pushes with PET-MAD proposed nothing that r²SCAN put 0.01 eV lower. r²SCAN then relaxed its atoms and its period. A real interface has many local structures, and this is only one.", "method": "Plane-wave PAW DFT in our DFT code, with waves that fade out about a cutoff of 510 eV and end at 561, the one k-point (¼, ¼, ¼) and 0.01 eV of Gaussian smearing. A model of springs sketched routes for this step, with its possible partners and the sides from which they meet. A learned potential followed those, and proposed 2 routes. The meta-GGA r²SCAN took a single point at each one's top, and relaxed the ends of each, with all atoms free in a fixed lattice. It ran a climbing-image nudged elastic band of five inner images on 1 of them. The screened hybrid HSE06 then relaxed that route's ends and band again. The values in the double range-separated hybrid HISS and the long-range corrected hybrid LC-ωPBE are single points on HSE06's structures. The values in r²SCAN+rVV10 and the GGA RPBE are single points on r²SCAN's structures. The periodic images of each stage's fitted dipole are removed by this study's own model of layered dielectrics. Every functional's start, top and end were solved with a search for lower electronic states. This is one step at one site of one model, and another mechanism can be lower. The energies have no vibrations, tunnelling or temperature.", "known_errors": "Against 10 measured activation energies of H₂'s reaction with dangling bonds and of the H's loss, with zero-point terms, HSE06 was 0.35 eV off on average (16% of their size). That missed our marks, but beat predicting no change between like cases. The others' mean misses were: HISS 0.36 eV (17%), r²SCAN 0.39 eV (18%). At the Si and Ge of a channel, its barriers counted from H₂ in the gas were on average 0.33 eV too low (21%), and its energies to free an H atom 0.48 eV too high (18%). Some of the measured barriers count from H₂ dissolved in the oxide, which could move that first error by 0.1 eV (6%) either way. Those are all in Si, SiGe, SiC or SiO₂, and no other material's, passivant's or step's energy was checked. In 162 cases drawn at random, a wider search from another seed found a top over 0.1 eV lower in r²SCAN for 11, by up to 1.05 eV (65% of its barrier). In 124 cases, VASP's r²SCAN barrier on the same structures differed by 0.01 eV on average (0.9%). A site alone was relaxed once from the clean stack's structure, with no search for lower forms. ", "notes": ["In HSE06 and r²SCAN the H that is given off ends bonded to N1, and not as a free atom.", "In HSE06 the path from the start has to climb at least 0.71 eV out of a well past the top, which is more than its barrier. So no rate is given that way.", "In HSE06 the path passes a well of at least 0.71 eV, so it is more than one step, and only one of its tops was climbed.", "In r²SCAN the path from the start has to climb at least 0.78 eV out of a well past the top, which is more than its barrier. So no rate is given that way.", "In r²SCAN the path passes a well of at least 0.78 eV, so it is more than one step, and only one of its tops was climbed.", "In HSE06, HISS, LC-ωPBE, r²SCAN, r²SCAN+rVV10 and RPBE the end has an electron in the stack's own bands, or on atoms further from the site. Its energy then may depend on this thin cell, so no barrier or reaction energy uses it."], "conventions": "The reaction energy is the end's less the start's. Each is this route's own local minimum, with the reactants or the products side by side, and their lowest form can lie well under it. Atoms keep their numbers in the clean stack, but for added ones and the site's own H, which follow those, and z runs across the layers. Each near atom is given in one periodic image, so a bond may cross the cell's edge. An IAO charge is an atom's charge in our DFT code's intrinsic atomic orbitals.", "bonds_in_HSE06": {"broken": ["H293–H294"], "formed": ["N1–H294", "N171–H293"]}, "barrier_eV": {"HSE06": 0.38, "HISS": 0.55, "LC-ωPBE": 0.58, "r²SCAN": 0.35, "r²SCAN+rVV10": 0.33, "RPBE": 0.26}, "eV over the neutral dangling bond alone and H₂ in the gas": {"start": {"HSE06": 0.38, "HISS": 0.28, "LC-ωPBE": 0.32, "r²SCAN": 0.33, "r²SCAN+rVV10": 0.21, "RPBE": 0.79}, "top": {"HSE06": 0.76, "HISS": 0.83, "LC-ωPBE": 0.9, "r²SCAN": 0.67, "r²SCAN+rVV10": 0.55, "RPBE": 1.05}}, "eV over the neutral passivated site alone and a free H atom": {"start": {"HSE06": 0.27, "HISS": 0.27, "LC-ωPBE": 0.37, "r²SCAN": -0.08, "r²SCAN+rVV10": -0.15, "RPBE": 0.18}, "top": {"HSE06": 0.65, "HISS": 0.82, "LC-ωPBE": 0.95, "r²SCAN": 0.27, "r²SCAN+rVV10": 0.18, "RPBE": 0.44}}, "reaction_energy_between_the_separated_parts_eV": {"HSE06": 0.11, "HISS": 0.01, "LC-ωPBE": -0.05, "r²SCAN": 0.41, "r²SCAN+rVV10": 0.37, "RPBE": 0.62}, "agreement_of_the_functionals": {"spread_of_the_barrier": "0.32 eV, or 84% of HSE06's barrier"}, "paths": {"HSE06": {"distance_along_it_angstrom": [0.0, 1.03, 1.89, 2.77, 3.58, 4.51, 5.39], "uncorrected_energy_eV": [0.0, 0.39, -0.91, -1.25, -0.54, -1.34, -2.02], "lengths_angstrom": {"N1–H294": [2.11, 1.39, 1.02, 1.02, 1.02, 1.02, 1.02], "N171–H293": [2.3, 2.59, 2.44, 2.5, 1.97, 1.03, 1.03], "H293–H294": [0.76, 0.99, 2.06, 2.67, 2.55, 2.96, 3.21]}}, "r²SCAN": {"distance_along_it_angstrom": [0.0, 1.03, 1.87, 2.59, 3.39, 4.2, 5.08], "uncorrected_energy_eV": [0.0, 0.35, -0.77, -0.99, -0.21, -1.21, -1.89], "lengths_angstrom": {"N1–H294": [2.09, 1.4, 1.02, 1.02, 1.02, 1.02, 1.02], "N171–H293": [2.28, 2.58, 2.44, 2.5, 1.88, 1.05, 1.03], "H293–H294": [0.76, 0.99, 2.03, 2.54, 2.53, 2.93, 3.2]}}}, "hydrogen's_vibrations_in_r²SCAN": {"moving_atoms_with_all_others_held": ["H293", "H294"], "harmonic_modes_per_cm": {"start": [284, 368, 548, 725, 780, 4108], "top": ["922i", 695, 704, 1339, 1367, 1446], "end": [772, 891, 970, 1322, 3070, 3305], "H₂ in the gas": [4437]}, "zero_point_energy_to_add_eV": {"barrier": {"H": -0.078, "D": -0.055}, "top_over_H₂_in_the_gas": {"H": 0.07, "D": 0.05}, "reverse_barrier": {"H": -0.296, "D": -0.21}, "reaction_energy": {"H": 0.218, "D": 0.154}}}, "electrons_in_HSE06": {"gap of GaN, eV": 3.21, "start": {"iao_charges": {"H293": -0.05, "H294": 0.04, "N171": -0.84}, "hirshfeld_spins": {"N171": 0.64, "N265": 0.11}, "localised orbitals over the valence edge of GaN": [{"eV": 2.29, "spin": "down", "filling": 0.0, "largest_shares": {"N171": 0.58, "N265": 0.11}}]}, "top": {"iao_charges": {"H293": -0.27, "H294": 0.18, "N171": -0.85}, "hirshfeld_spins": {"N171": 0.62, "N265": 0.14}, "localised orbitals over the valence edge of GaN": [{"eV": 0.48, "spin": "up", "filling": 1.0, "largest_shares": {"H293": 0.17, "N1": 0.16, "N261": 0.06, "N171": 0.05}}, {"eV": 0.55, "spin": "down", "filling": 1.0, "largest_shares": {"H293": 0.17, "N1": 0.16, "N171": 0.13, "N260": 0.05}}, {"eV": 2.59, "spin": "down", "filling": 0.0, "largest_shares": {"N171": 0.56, "N265": 0.14}}]}, "end": {"iao_charges": {"H293": 0.3, "H294": 0.3, "N171": -1.04}, "hirshfeld_spins": {"Si221": 0.03, "Ga25": 0.03, "N9": 0.02, "Ga30": 0.02}}}, "ends_in_HSE06": {"start": [{"atom": "H293", "bonds_angstrom": {"H294": 0.756}}, {"atom": "H294", "bonds_angstrom": {"H293": 0.756}}, {"atom": "N171", "bonds_angstrom": {"Si207": 1.721, "Si216": 1.73}, "bond_angles_degrees": [159.6]}], "end": [{"atom": "H293", "bonds_angstrom": {"N171": 1.026}}, {"atom": "H294", "bonds_angstrom": {"N1": 1.019}}, {"atom": "N171", "bonds_angstrom": {"H293": 1.026, "Si207": 1.751, "Si216": 1.753}, "bond_angles_degrees": [105.4, 105.9, 142.4]}]}, "near_atoms_in_HSE06_angstrom": {"start": {"H294": [-0.3, -0.42, -0.41], "H293": [-0.61, -0.92, -0.89], "N1": [0.0, 0.57, 1.43], "Ga22": [-0.41, -1.16, 1.94], "H164": [0.95, -2.46, 0.34], "Ga17": [1.7, 1.04, 1.97], "N274": [0.28, 2.64, -0.89], "H162": [-2.23, -1.7, 0.31], "Ga16": [-1.29, 1.82, 1.88], "Si216": [0.78, -1.02, -2.88], "N6": [0.91, -2.48, 1.36], "N15": [-2.19, -1.7, 1.33], "Si187": [-0.27, 1.94, -2.37], "N256": [2.2, -1.22, -1.77], "N292": [0.76, 0.69, -2.92], "N249": [2.69, 1.29, -0.95], "N251": [-1.87, 1.24, -2.3], "Si188": [2.03, 2.76, -0.38], "N171": [-0.91, -1.22, -3.15], "H176": [-0.85, -2.91, -1.95], "N175": [-0.27, -3.74, -1.88], "N265": [1.19, -2.28, -4.09], "Si226": [-2.5, 1.03, -4.01], "Si207": [-2.38, -1.8, -3.85], "N260": [-2.53, -3.31, -3.11], "N282": [-3.48, -0.43, -3.96], "N255": [-2.2, -2.2, -5.54]}, "top, those over 0.1 Å from the start": {"H294": [0.0, 0.0, 0.0], "H293": [-0.02, -0.56, -0.82], "N1": [0.0, 0.51, 1.29], "Si216": [0.71, -0.99, -2.68]}, "end, those over 0.1 Å from the start": {"H294": [0.03, 0.66, 0.35], "H293": [-1.34, -0.41, -2.36], "N171": [-0.98, -1.23, -2.85]}}, "run_times": ["r²SCAN relaxation in our DFT code (292 atoms): 60 s on 16 vCPUs (AMD EPYC).", "r²SCAN single point with a search for lower states in our DFT code, 5 runs (291 to 293 atoms): 124 to 604 s each on 16 vCPUs (AMD EPYC, Intel Xeon).", "sketches of the reaction's routes from a model of springs: 6 s on 2 vCPUs (AMD EPYC).", "searches for saddles and their ends with a learned potential, and not DFT (293 atoms): 61 s on one shared H100.", "r²SCAN single point in our DFT code, 2 runs (293 atoms): 87 to 136 s each on 16 vCPUs (AMD EPYC, Intel Xeon).", "r²SCAN relaxation of a reaction's end in our DFT code, 5 runs (291 to 293 atoms): 203 to 469 s each on 16 vCPUs (AMD EPYC, Intel Xeon).", "r²SCAN elastic band in our DFT code (293 atoms): 1,826 s on 32 vCPUs (AMD EPYC).", "HSE06 relaxation in our DFT code (292 atoms): 520 s on 16 vCPUs (AMD EPYC).", "HSE06 single point with a search for lower states in our DFT code (292 atoms): 599 s on 32 vCPUs (AMD EPYC).", "HSE06 relaxation of a reaction's end in our DFT code, 3 runs (291 to 293 atoms): 21 to 28 s each on one H200.", "HSE06 elastic band in our DFT code (293 atoms): 333 s on one H200.", "HSE06 single point with a search for lower states in our DFT code, 4 runs (291 to 293 atoms): 40 to 53 s each on one H200.", "HISS single point with a search for lower states in our DFT code, 4 runs (291 to 293 atoms): 58 to 72 s each on one H200.", "HISS single point with a search for lower states in our DFT code (292 atoms): 620 s on 32 vCPUs (AMD EPYC).", "RPBE single point with a search for lower states in our DFT code, 5 runs (291 to 293 atoms): 113 to 244 s each on 16 vCPUs (AMD EPYC, Intel Xeon).", "r²SCAN+rVV10 single point with a search for lower states in our DFT code, 5 runs (291 to 293 atoms): 159 to 259 s each on 16 vCPUs (AMD EPYC).", "LC-ωPBE single point with a search for lower states in our DFT code, 5 runs (291 to 293 atoms): 79 to 130 s each on one H200.", "r²SCAN displacements of hydrogen in our DFT code, 3 runs (293 atoms): 582 to 1,463 s each on 16 vCPUs (AMD EPYC, Intel Xeon)."]}